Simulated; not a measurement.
{"formula": "TiAu4Zn5", "space_group": "P4/mmm", "property": "relaxed structure and formation energy", "method": {"name": "r²SCAN", "program": "dft", "known_error": "On alloys and other crystals with few anions or none in our tests, it missed measured formation enthalpies by 0.05 eV per atom and volumes by 1.5% on average. Its competing phases and elements may have used any of our builds. Put on one zero, their energies agreed within 0.13 meV per atom in nine of ten, but about one magnetic run in fifty ended in another state."}, "notes": ["A learned potential took the relaxation's first steps, and DFT finished it. No distortion of lower symmetry was looked for, except any that an order of spins or orbitals brings, so the crystal may be unstable against one.", "The values with spin–orbit coupling rest on a further run, with no atom moved and the spins started along c. All the others leave it out.", "The hull is built from a list of measured and predicted phases of these elements, in the same method. Most of those were relaxed by a learned potential and then loosely by DFT, which in a few left the potential's cell as it was.", "In our tests the cohesive energies of 22 transition metals missed by 0.4 eV per atom on average, and a compound carries its elements' errors in proportion.", "The states at the Fermi level are averaged over about 0.1 eV.", "A label such as Au1 counts that element's sites, in the structure's order.", "The formation energy is relative to ω-Ti (lower in r²SCAN than its usual form), fcc Au and hcp Zn.", "Our list of phases has no other structure of this formula, so none was compared.", "r²SCAN can give a metal moments that are too large, or that the real one lacks, and can choose the wrong order."], "structure": {"cell": {"a": 3.017, "c": 17.161}, "sites": [["Ti", "1a", 0, 0, 0], ["Au", "2g", 0, 0, 0.2009], ["Au", "2g", 0, 0, 0.4005], ["Zn", "1d", 0.5, 0.5, 0.5], ["Zn", "2h", 0.5, 0.5, 0.1037], ["Zn", "2h", 0.5, 0.5, 0.3002]], "relaxed_in": "r²SCAN", "before_relaxation": {"source": "a calculated one from the Alexandria database", "space_group": "P4/mmm", "cell": {"a": 3.134, "c": 16.428}, "sites": [["Ti", "1a", 0, 0, 0], ["Au", "2g", 0, 0, 0.1992], ["Au", "2g", 0, 0, 0.3994], ["Zn", "1d", 0.5, 0.5, 0.5], ["Zn", "2h", 0.5, 0.5, 0.1019], ["Zn", "2h", 0.5, 0.5, 0.2998]]}}, "values": {"formation_energy_eV_per_atom": -0.226, "energy_above_hull_meV_per_atom": 52, "cohesive_energy_eV_per_atom": 2.8, "band_gap_eV": 0.0, "states_at_fermi_level_per_eV_per_atom": 0.28, "unenhanced_sommerfeld_coefficient_mJ_per_K2_per_mol_of_atoms": 0.65, "density_g_per_cm3": 12.36, "volume_Å3_per_atom": 15.62, "magnetic_order": "ferromagnetic", "kind_of_order_is_decided_in_this_method": true, "net_moment_μB_per_formula_unit": 1.0, "formation_energy_with_spin_orbit_eV_per_atom": -0.232, "band_gap_with_spin_orbit_eV": 0.0, "states_at_fermi_level_with_spin_orbit_per_eV_per_atom": 0.28, "dimensions_of_bonding": 3, "is_polar": false, "nearest_neighbours_Å": {"Au–Zn": 2.71, "Ti–Zn": 2.78}, "neighbours": {"Ti": "8 Zn at 2.78 Å and 4 Ti at 3.02 Å", "Au1": "8 Zn (4 at 2.71 and 4 at 2.73 Å) and 4 Au at 3.02 Å", "Au2": "8 Zn (4 at 2.73 and 4 at 2.74 Å) and 4 Au at 3.02 Å", "Zn1": "8 Au at 2.73 Å and 4 Zn at 3.02 Å", "Zn2": "4 Au at 2.71 Å, 4 Ti at 2.78 Å and 4 Zn at 3.02 Å", "Zn3": "8 Au (4 at 2.73 and 4 at 2.74 Å) and 4 Zn at 3.02 Å"}, "shortest_distances_of_other_pairs_Å": {"Ti–Au": 3.45}, "lowest_mixture_of_other_formulas": [{"formula": "AuZn3", "space_group": "Pm-3n", "share_of_atoms": 0.6, "formation_energy_eV_per_atom": -0.18, "structure_is_from": "the Materials Project"}, {"formula": "TiAu2", "space_group": "Cmcm", "share_of_atoms": 0.3, "formation_energy_eV_per_atom": -0.489, "structure_is_from": "our own calculations"}, {"formula": "AuZn", "space_group": "P2_13", "share_of_atoms": 0.1, "formation_energy_eV_per_atom": -0.232, "structure_is_by_analogy": true}], "energy_above_that_mixture_meV_per_atom": 52}, "notes_on_the_results": {"notes": ["The AuZn in the mixture lies 10 meV per atom below a measured form, which is in space group Pm-3m (COD 1510322)."]}, "run_times": {"relaxation_and_ground_state": ["The learned potential PET-MAD, first guess at the structure, which DFT may not use (10 atoms): 12 s on 4 vCPUs (AMD EPYC).", "r²SCAN single point, 7 runs: from 13 s (10 atoms, 196 k-points, light settings) to 59 s (10 atoms, 512 k-points, spin-polarised) on 4 vCPUs (Intel Xeon), summing to 3.8 min.", "r²SCAN single point, 8 runs (spin-polarised): from 9 s (20 atoms, 128 k-points, light settings) to 91 s (40 atoms, 128 k-points) on 16 vCPUs, summing to 4.2 min.", "r²SCAN relaxation, 3 runs (spin-polarised): from 57 s (10 atoms, 288 k-points, 12 steps) to 2.6 min (40 atoms, 128 k-points, 5 steps) on 16 vCPUs, summing to 4.7 min.", "r²SCAN relaxation (40 atoms, 72 k-points, spin-polarised, 9 steps): 48 min on 32 vCPUs (Intel Xeon).", "r²SCAN single point, 2 runs (40 atoms, 144 k-points, spin-polarised): 15 to 16 min each on 32 vCPUs (Intel Xeon).", "r²SCAN single point with band energies (10 atoms, 512 k-points, bands at 155 k-points, spin-polarised): 34 s on 16 vCPUs (Intel Xeon).", "r²SCAN single point with density of states (10 atoms, 162 k-points, 1,296-point k-mesh for the density of states, spin-polarised): 20 s on 16 vCPUs (Intel Xeon).", "r²SCAN+SOC single point with density of states (10 atoms, 162 k-points, 1,296-point k-mesh for the density of states): 1.7 min on 16 vCPUs (Intel Xeon).", "Together these used 45 vCPU-hours."]}}